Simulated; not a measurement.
{"property": "adsorption energy", "adsorbate": "SiH3Cl", "adsorbate_name": "chlorosilane", "adsorbate_formula": "H3ClSi", "surface": "Ir(111), with a quarter layer of O in fcc hollows (2×2)", "series": ["Adsorption of the chlorosilanes on Ir(111), with a quarter layer of O in fcc hollows (2×2), changing the number of Cl"], "definition": "The energy of the slab with one adsorbate, less those of the relaxed clean slab and the free adsorbate, so that a negative one means binding. It has no zero-point, thermal or spin–orbit term.", "method": "Plane-wave PAW DFT, with a dipole correction and Gaussian smearing of 0.2 eV, extrapolated to none. r²SCAN+rVV10 relaxed the slabs at a cutoff of 570 eV with a shifted 2×2 mesh, and their energies are single points with a shifted 3×3 mesh. rev-vdW-DF2, vdW-DF2 and RPBE each relaxed the lowest structure and its references again, with no search of its own (so a looser form may be lower in it) and with the slab scaled to its own lattice, at 510 eV (570 for vdW-DF2). The free adsorbate is in a box, at Γ with 0.01 eV of smearing. The DFT code's cutoffs are the middle of a smooth edge, and its single points have its search for lower electronic states. The slab's runs have no spin.", "slab": "The slab was cut from the bulk crystal, with 4 atomic layers. The lowest 2 are held at the bulk's places. Its cell has 64 Ir and 4 O, and one adsorbate on one side, which is 0.98 per nm².", "search": "The learned potential PET-MAD with D3 and another learned potential proposed poses from 208 starts and 48 further moves. DFT took a few steps in 10 trials, and went on to relax 5. The search was for the whole molecule, and didn't look for its reactions, whose products may lie much lower. Starts were put in contact, so a barrier may lie between the gas and a structure here.", "known_errors": "This sort of face wasn't checked against measurements. On others r²SCAN+rVV10 mostly bound small adsorbates too strongly, with mean errors of 23% for atoms, radicals and CO on bare metals, 31% for other molecules there and 41% on bare conducting compounds. Against the RPA on its own structures, on Cu, Ru, Mo and TiN, r²SCAN+rVV10 bound molecules more strongly by 0.42 eV on average (44%, in 38 cases), and atoms and radicals by 0.45 eV (12%, in 17). rev-vdW-DF2 did so by 21% and 13%. In 70 random cases, two searches that were at least as thorough as this one differed by over 0.05 eV in five (by up to 1.2 eV, or about 50%), and in a sixth only one of them found a minimum with the molecule whole. So a lower structure is missed in a few per cent or more. In 25 cases, 1.3 to 2 times the area moved the energy by 0.02 eV on average (1%), and 0.19 at most. On ten metallic faces two more held layers moved CO's and O's energies by 0.06 eV on average (2%), and by 0.13 at most. ", "adsorption_energy_eV": {"r²SCAN+rVV10": -0.73, "rev-vdW-DF2": -0.59, "vdW-DF2": -0.4, "RPBE": -0.02}, "agreement": "The 4 functionals agree on the sign. They span 0.71 eV, or 97% of r²SCAN+rVV10's value.", "lower_product_from_another_start": {"about": "So in r²SCAN+rVV10 the whole adsorbate is at best metastable. The barrier to this wasn't calculated and may be high, and other products may lie lower.", "binding": "It is split into ClSi (bonded to the surface's Ir and O), 2 × H (bonded to the surface's Ir) and OH (with O from the slab, with no bond to the surface). Within the adsorbate 3 Si–H bonds opened. Within the slab 3 Ir–O bonds opened.", "energy_from_the_same_zero_eV": {"r²SCAN+rVV10": -4.43, "rev-vdW-DF2": -3.99, "vdW-DF2": -2.57, "RPBE": -3.31}}, "in_r²SCAN+rVV10": {"geometry": {"about": "A bond here is a distance within 0.4 Å of the sum of two covalent radii, or 0.3 Å with H.", "binding": "Its Cl is bonded to 1 Ir of the surface.", "bonds_to_the_surface": {"adsorbate Cl (which had bonds to 1 Si) to surface Ir": {"ang": [2.56], "bond_index_ICOBI": [0.21]}}, "height_of_its_lowest_Cl_over_the_outermost_O_ang": 1.35, "its_most_changed_bonds_free_and_adsorbed_ang": {"Si–Cl": [[2.053, 2.113]], "Si–H": [[1.477, 1.472], [1.477, 1.472], [1.477, 1.479]]}, "largest_move_in_the_slab_but_for_H_ang": {"Ir": 0.07}, "shortest_distance_to_its_periodic_images_ang": 8.0}, "parts_of_the_energy_eV": {"straining_the_slab": 0.05, "straining_the_adsorbate": 0.05, "joining_the_two_in_those_shapes": -0.83}, "rVV10's_term_within_the_whole_eV": -0.37, "bader_charges_e": {"net_on_the_adsorbate's_atoms": 0.12, "at_its_closest_bonds_before_and_after": {"adsorbate Cl (which had bonds to 1 Si)": [-0.79, -0.68], "surface Ir": [-0.06, 0.03]}}, "dipole_of_the_free_adsorbate_debye": 1.23, "work_function_clean_and_covered_eV": [5.76, 4.96], "d_band_centre_of_the_clean_site_from_the_fermi_level_eV": {"Ir": -2.27}, "vibrations": {"about": "Harmonic and unscaled. The slab is fixed but for atoms bonded to the adsorbate (unless 6.5 or more times as heavy as their partner), so some modes are partly the slab's. The zero-point change is with all of it fixed. The adsorbed list has only modes with over 12% of their kinetic energy on the adsorbate. Modes against the surface are rough, and those under 100 cm⁻¹ aren't listed.", "free_per_cm": [2257, 2256, 2244, 952, 952, 946, 660, 660, 545], "adsorbed_per_cm": [2298, 2280, 2243, 935, 915, 894, 624, 621, 471, 157, 128, 123, 105], "change_of_zero_point_energy_on_adsorption_eV": 0.02}, "other_relaxed_structures": [{"binding": "Its Cl is bonded to 1 Ir of the surface.", "closest_bonds": ["adsorbate Cl (which had bonds to 1 Si) to surface Ir, 2.56 Å"], "energy_from_the_same_zero_eV": -0.69}], "structure": {"about": "In Å, from the slab's nearest atom, with z along the outward normal.", "cell_ang": [[10.844, 0.0, 0.0], [-5.422, 9.391, 0.0], [0.0, 0.0, 25.0]], "adsorbate": ["Si -1.54 -0.89 3.50", "H -2.77 -0.17 3.12", "H -1.55 -2.31 3.11", "H -1.21 -0.71 4.93", "Cl 0.10 0.06 2.55"], "nearest_atoms_of_the_slab": ["Ir 0.00 0.00 0.00", "O -2.70 1.58 1.20", "O 0.01 -3.13 1.20", "Ir -1.42 -2.32 0.00", "Ir -2.72 -0.07 0.00", "O 2.71 1.57 1.21", "Ir 1.30 2.40 0.00", "Ir 2.73 -0.07 0.00", "Ir 1.43 -2.32 -0.01", "Ir -1.29 2.40 0.00"]}}, "as_the_other_functionals_relaxed_it": {"rev-vdW-DF2": {"lattice_longer_by_percent": 0.6, "bond_from_its_Cl_to_Ir_ang": 2.58}, "vdW-DF2": {"lattice_longer_by_percent": 4.0, "binding": "Its Cl is near enough to the surface's Ir for a long or partial bond.", "distance_from_its_Cl_to_Ir_ang": 3.11}, "RPBE": {"lattice_longer_by_percent": 1.4, "binding": "No atom of it is within bonding distance of the surface, and it has no ordinary hydrogen bond.", "distance_from_its_Si_to_O_ang": 4.25}}, "orbital_levels_from_the_vacuum_eV": {"about": "An empty level within 1.2 eV of the vacuum is left out.", "r²SCAN+rVV10": {"free_adsorbate": {"highest_filled": -8.0}}}, "runs_below": "They are those on the slab with its adsorbate, and any that ran out of memory. The references' had like inputs, and are left out with their warnings. The first steps were stopped after six on purpose, which the DFT code can call a failure.", "run_times": ["relaxations with a learned potential, and not DFT (73 atoms): 26 s on one shared H100.", "search for poses with the learned potential PET-MAD-S 1.6.0 and D3 (73 atoms): 796 s on 16 vCPUs (Intel Xeon).", "r²SCAN+rVV10 first steps from several poses in the DFT code, 3 runs (73 atoms): 572 to 1,093 s each on 8 vCPUs (AMD EPYC, Intel Xeon).", "r²SCAN+rVV10 relaxation, 4 runs (73 atoms): 185 to 963 s each on 8 vCPUs (AMD EPYC, Intel Xeon).", "r²SCAN+rVV10 forces at displaced structures, for vibrations, in the DFT code (73 atoms): 4,185 s on 8 vCPUs (Intel Xeon).", "run in the DFT code that needed more memory: 710 s on 8 vCPUs (Intel Xeon).", "r²SCAN+rVV10 single point (73 atoms): 301 s on 16 vCPUs (AMD EPYC).", "r²SCAN+rVV10 single point, 2 runs (73 atoms): 253 to 320 s each on 8 vCPUs (AMD EPYC).", "rev-vdW-DF2 relaxation, 2 runs (73 atoms): 325 to 622 s each on 8 vCPUs (Intel Xeon).", "rev-vdW-DF2 single point, 2 runs (73 atoms): 97 to 283 s each on 8 vCPUs (AMD EPYC, Intel Xeon).", "vdW-DF2 relaxation, 2 runs (73 atoms): 358 to 714 s each on 8 vCPUs (Intel Xeon).", "vdW-DF2 single point, 2 runs (73 atoms): 114 to 116 s each on 8 vCPUs (AMD EPYC).", "RPBE relaxation, 2 runs (73 atoms): 368 to 459 s each on 8 vCPUs (AMD EPYC, Intel Xeon).", "RPBE single point, 2 runs (73 atoms): 96 to 99 s each on 8 vCPUs (AMD EPYC)."]}